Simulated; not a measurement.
{"formula": "Sr2Zn3O5", "space_group": "Immm", "property": "Seebeck coefficient against doping and temperature", "of": {"carriers": "electrons"}, "method": {"name": "Boltzmann equation at a constant relaxation time, on r²SCAN's bands with spin–orbit coupling", "program": "The DFT code and BoltzTraP2 26.3.1", "known_error": "In our tests on 18 doped crystals with gaps under 1 eV in r²SCAN, it missed 76 measured coefficients by 24 μV/K in the median, and nine in ten by under 100. Our checks add no k-points between the lines that a note describes, so a value can occasionally be off by several times what they show, above all where many bands cross near an edge, as in a supercell."}, "notes": ["Each mass is that of one parabolic band with as many electrons and the same conductivity or Seebeck coefficient. Those are of the electrons alone, and count the undoped crystal's own among them.", "The values without an axis are for grains of all orientations side by side.", "While one sign of carrier conducts, the coefficient depends on how the relaxation time changes with energy, and not on its length. The second set of values has scattering in proportion to the density of states, which in doped crystals missed measurements by more, nearly always falling short, and sometimes had the wrong sign.", "The highest power factor is sought among the dopings of 10¹⁷ to 10²¹ per cm³ that give the coefficient the carriers' own sign, and leave the Fermi level within 0.5 eV of the gap.", "Doping only moves the Fermi level in the static crystal's bands, which is crude at 10²¹ per cm³. Phonon drag and polarons are left out, and whether the crystal can be so doped or so heated isn't calculated.", "The remaining notes are on the crystal's structure and ground state.", "The gap of an oxide of Zn, Cd, In or tetravalent Sn in r²SCAN is often half the real one."], "caution": "Some of these results are doubtful; see the notes after them.", "values": {"net_doping_per_cm3": [1e+18, 1e+19, 1e+20, 1e+21], "seebeck_coefficient_microvolt_per_K": {"300 K": [-352, -167, -48, null], "600 K": [-443, -250, -93, null], "900 K": [-476, -303, -132, null]}, "seebeck_coefficient_with_scattering_by_density_of_states_microvolt_per_K": {"300 K": [-305, -126, -25, null], "600 K": [-391, -200, -53, null], "900 K": [-437, -248, -80, null]}, "seebeck_coefficient_by_axis_microvolt_per_K": {"a": {"300 K": [-352, -168, -49, null], "600 K": [-444, -251, -94, null], "900 K": [-493, -306, -136, null]}, "b": {"300 K": [-353, -168, -50, null], "600 K": [-445, -252, -96, null], "900 K": [-450, -308, -138, null]}, "c": {"300 K": [-350, -166, -46, null], "600 K": [-440, -247, -88, null], "900 K": [-486, -297, -122, null]}}, "conductivity_over_relaxation_time_1e18_per_ohm_m_s": {"300 K": [0.082, 0.81, 7.1, null], "600 K": [0.078, 0.77, 6.9, null], "900 K": [0.078, 0.72, 6.6, null]}, "conductivity_over_relaxation_time_by_axis_1e18_per_ohm_m_s": {"a": {"300 K": [0.074, 0.73, 6.5, null], "600 K": [0.07, 0.7, 6.4, null], "900 K": [0.07, 0.66, 6.2, null]}, "b": {"300 K": [0.081, 0.8, 7.3, null], "600 K": [0.078, 0.77, 7.1, null], "900 K": [0.081, 0.74, 6.9, null]}, "c": {"300 K": [0.091, 0.89, 7.5, null], "600 K": [0.085, 0.83, 7.3, null], "900 K": [0.082, 0.77, 6.8, null]}}, "undoped_seebeck_coefficient_microvolt_per_K": {"600 K": -474, "900 K": -317}, "undoped_seebeck_coefficient_with_scattering_by_density_of_states_microvolt_per_K": {"600 K": -814, "900 K": -546}, "undoped_seebeck_coefficient_by_axis_microvolt_per_K": {"a": {"600 K": -777, "900 K": -549}, "b": {"600 K": -59, "900 K": -21}, "c": {"600 K": -844, "900 K": -577}}, "undoped_conductivity_over_relaxation_time_1e18_per_ohm_m_s": {"600 K": 0.00054, "900 K": 0.022}, "undoped_conductivity_over_relaxation_time_by_axis_1e18_per_ohm_m_s": {"a": {"600 K": 0.00042, "900 K": 0.017}, "b": {"600 K": 0.00073, "900 K": 0.029}, "c": {"600 K": 0.00048, "900 K": 0.019}}, "undoped_carriers_of_each_sign_per_cm3": {"600 K": 5600000000000000.0, "900 K": 2.3e+17}, "fermi_level_above_the_conduction_band_bottom_eV": {"300 K": [-0.04, 0.04, 0.22, null], "600 K": [-0.14, -0.01, 0.2, null], "900 K": [-0.25, -0.07, 0.18, null]}, "conductivity_mass_in_electron_masses": {"300 K": [0.34, 0.35, 0.4, null], "600 K": [0.36, 0.37, 0.41, null], "900 K": [0.39, 0.39, 0.42, null]}, "seebeck_mass_in_electron_masses": {"300 K": [0.33, 0.33, 0.35, null], "600 K": [0.34, 0.34, 0.35, null], "900 K": [0.35, 0.35, 0.37, null]}, "highest_power_factor_over_relaxation_time_1e10_W_per_m_K2_s": {"300 K": 2.3, "600 K": 6.4, "900 K": 12}, "doping_at_that_power_factor_per_cm3": {"300 K": 2e+19, "600 K": 5e+19, "900 K": 1e+20}, "seebeck_coefficient_at_that_power_factor_microvolt_per_K": {"300 K": -136, "600 K": -134, "900 K": -134}, "gap_of_these_bands_eV": 0.99}, "structure": {"cell": {"a": 3.361, "b": 4.2, "c": 18.297}, "sites": [["Sr", "4i", 0, 0, 0.3932], ["Zn", "2a", 0, 0, 0], ["Zn", "4i", 0, 0, 0.2146], ["O", "2d", 0.5, 0, 0.5], ["O", "4i", 0, 0, 0.1061], ["O", "4j", 0.5, 0, 0.2777]], "relaxed_in": "r²SCAN", "starting_structure": "a calculated one from the Open Quantum Materials Database"}, "ground_state": {"method": "r²SCAN", "program": "dft", "energy_above_hull_meV_per_atom": 82, "magnetic_order": "none"}, "notes_on_the_results": {"notes": ["The undoped crystal's own electrons and holes change the coefficient by 10 μV/K or more up to 10¹⁸ per cm³ at 900 K, and the second set's often at heavier doping and lower temperature too. Those values hang on the gap, and on giving electrons and holes the same relaxation time. r²SCAN usually makes a gap too narrow. HSE06 gives these bands a gap of 2.01 eV.", "The bands have a gap of 0.99 eV, against a gap of 0.99 eV without spin–orbit coupling.", "Within 0.3 eV of their bottom, the conduction bands have minima at Γ (one valley).", "The sums count the calculated bands' states within 1.2 eV of the band edges, with BoltzTraP2's limit on the Fermi function's argument (fd._FD_XMAX) set to 60. For the second set, our script finds the mean squared velocity at each energy in bins of 0.005 meV, on up to eight randomly shifted k-meshes.", "BoltzTraP2 interpolated the bands from 1,244 k-points that symmetry leaves distinct, and misses further points near the edges by about 1 meV. The crystal's lattice planes lie up to 9.1 Å apart, so each k-point near a band edge was put on a line of 16 across the zone, at right angles to those planes. As a check, the sums were repeated with lines of half as many, and with a Fourier series that is smoother from one line to the next, each time with other random shifts. That changes the given tables of Seebeck coefficients and conductivities by 1% or less, with a coefficient's size taken as at least 86 μV/K and at most 500.", "The undoped values hang on the gap, and the coefficient above all on the assumption that electrons and holes have the same relaxation time. At 600 K they hold only for a perfect crystal, since a real one's defects can outnumber so few carriers. At 300 K so few carriers cross the gap that they aren't given.", "A null Seebeck coefficient at one doping is where the Fermi level would lie over 0.5 eV beyond the gap, which wasn't calculated."]}, "run_times": {"this_property": ["r²SCAN+SOC single point with band energies, 3 runs (10 atoms, 160 k-points): from 11 s (bands at 67 k-points) to 26 s (bands at 188 k-points) on 16 vCPUs (AMD EPYC), summing to 60 s.", "r²SCAN+SOC single point with band energies, 4 runs (10 atoms, 160 k-points): from 60 s (bands at 220 k-points) to 3.5 min (bands at 219 k-points) on 4 vCPUs (Intel Xeon), summing to 10 min.", "BoltzTraP2, band interpolation and Boltzmann transport, 3 runs (10 atoms, 4 bands): from 16 s (670 irreducible k-points) to 24 s (1,244 irreducible k-points) on 4 vCPUs (AMD EPYC), summing to 58 s.", "BoltzTraP2, band interpolation and search for valleys (10 atoms, 4 bands, 372 irreducible k-points): 3 s on 4 vCPUs (AMD EPYC).", "Together these used 61 vCPU-minutes."]}}